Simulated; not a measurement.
{"formula": "Mg2Mn3O8", "space_group": "R-3m", "property": "Bader charges", "method": {"name": "r²SCAN+U (U = 1.7 eV on Mn), with Bader's analysis of the density", "program": "our DFT code", "known_error": "In our tests on over 100 crystals, our DFT code's and VASP's mean charges of an element differed by 0.01 e in the median, and by about 0.3 e at most, in perchlorates, where our DFT code's match a calculation with all the electrons."}, "notes": ["Sites are numbered by element in the order of the structure's list, and are given only where an element's atoms differ by 0.05 e or more.", "A Bader charge is not an oxidation state: in a salt it's usually smaller, and in an alloy it also counts how the atoms share the space.", "Our own script averages the atoms' charges, and gives any maximum of the density on a bond between two like atoms of a non-metal or metalloid to those atoms.", "The remaining notes are on the crystal's structure and ground state.", "In our tests on oxides, the gap in r²SCAN with a U missed measured ones by 0.5 eV on average, and was about as often too wide as too narrow.", "r²SCAN+U can choose the wrong magnetic order, or give one to a crystal that really has none."], "structure": {"cell": {"a": 5.651, "c": 14.318}, "sites": [["Mg", "6c", 0, 0, 0.3511], ["Mn", "9d", 0.5, 0, 0.5], ["O", "6c", 0, 0, 0.0986], ["O", "18h", 0.1539, 0.8461, 0.2412]], "relaxed_in": "r²SCAN+U (U = 1.7 eV on Mn)", "starting_structure": "a guess, made by putting other elements into another crystal's structure, and relaxing or resizing it with learned potentials"}, "values": {"mean_charges_e": {"Mg": 1.77, "Mn": 2.0, "O": -1.19}, "charges_of_unlike_sites_e": {"O1": -1.04, "O2": -1.24}, "mean_basin_volumes_Å3": {"Mg": 5.0, "Mn": 6.6, "O": 12.8}}, "ground_state": {"method": "r²SCAN+U", "program": "our DFT code", "energy_above_hull_meV_per_atom": 0, "magnetic_order": "ferromagnetic"}, "run_times": {"this_property": ["Our DFT code, r²SCAN+U single point with Bader charges (13 atoms, 400 k-points, spin-polarised): 40 s on 4 vCPUs (AMD EPYC)."]}}